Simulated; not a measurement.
{"material": "amorphous C₇₇Si₁₇N₆ at 2.705 g/cm³", "nominal_atomic_percent": {"C": 77.0, "N": 6.0, "Si": 17.0}, "how_its_cells_were_made": "Learned potentials (NEPs) cooled 6 melts of about 100 atoms (starting temperature 4400 to 4700 K) at 39 to 660 K/ps, at the stated density. Of several coolings of each, the amorphous one of lowest energy was annealed by the learned potential PET-MAD. The amorphous ones were 4 from NEP89. VASP, in r²SCAN+rVV10 without spin, then relaxed each glass's atoms at 0 K. Springs hindered gas molecules from forming while it was hot. The density is an input. So fast a quench leaves far more dangling bonds than a real film has, and the composition may really crystallise or unmix.", "caution": "Some of these results are doubtful; see the notes after them.", "cell": "Number 2 of 4. One cell's values scatter about the glass's.", "atoms_in_the_cell": {"C": 77, "N": 6, "Si": 17}, "structure": {"method": "A learned potential's quench, last relaxed in r²SCAN+rVV10 by our DFT code.", "cubic_cell_side_angstrom": 9.699, "positions_angstrom": {"C": [[0.64, 4.88, 4.94], [7.88, 8.55, 6.32], [7.44, 6.05, 6.45], [3.73, 8.78, 8.45], [7.31, 0.89, 3.45], [7.72, 8.8, 4.92], [7.01, 7.97, 3.95], [0.48, 5.67, 3.75], [0.56, 0.35, 5.49], [6.25, 8.66, 0.23], [0.34, 7.89, 2.59], [7.34, 4.39, 4.46], [1.16, 4.74, 7.39], [1.8, 3.48, 7.26], [0.84, 5.15, 2.39], [6.43, 8.53, 2.77], [6.28, 3.05, 2.83], [1.53, 9.18, 4.8], [1.23, 2.8, 3.63], [0.45, 7.1, 3.89], [7.43, 5.22, 7.67], [5.93, 2.34, 1.55], [1.32, 6.89, 6.16], [8.09, 0.35, 4.43], [1.22, 9.47, 7.85], [6.73, 5.55, 0.35], [0.92, 5.52, 6.15], [0.68, 3.35, 4.98], [1.4, 3.74, 2.45], [6.75, 5.84, 2.82], [1.0, 5.45, 8.62], [2.53, 8.71, 7.51], [0.23, 0.07, 6.78], [7.67, 2.97, 4.75], [7.96, 4.01, 8.07], [7.36, 5.65, 5.09], [6.0, 7.74, 1.55], [6.83, 1.94, 6.8], [8.62, 9.41, 7.21], [7.47, 7.37, 6.94], [6.9, 6.48, 1.52], [2.13, 7.22, 7.4], [7.09, 6.03, 8.76], [7.01, 6.56, 4.02], [5.81, 0.96, 1.6], [6.54, 2.31, 5.53], [6.81, 4.47, 3.15], [2.67, 2.4, 3.99], [5.57, 0.37, 0.24], [4.47, 1.52, 7.29], [3.76, 2.72, 3.19], [5.84, 7.9, 8.75], [8.77, 2.31, 1.09], [7.76, 8.39, 9.5], [3.58, 1.44, 8.45], [0.35, 8.84, 8.87], [4.11, 1.68, 5.87], [7.19, 7.41, 8.4], [4.08, 0.25, 9.39], [8.64, 9.34, 8.75], [8.73, 2.09, 2.48], [5.25, 2.18, 5.0], [4.61, 7.72, 8.21], [0.22, 1.57, 3.32], [0.52, 7.62, 9.38], [7.52, 2.33, 3.34], [1.3, 6.77, 8.58], [9.04, 2.59, 5.38], [9.31, 1.18, 4.73], [2.81, 2.21, 5.38], [5.05, 2.66, 3.72], [5.82, 1.55, 7.67], [1.09, 7.69, 5.02], [1.76, 2.89, 6.0], [5.95, 2.84, 0.23], [6.23, 1.51, 9.1], [6.39, 0.22, 2.65]], "N": [[4.26, 4.73, 8.32], [2.88, 7.64, 0.97], [2.7, 3.33, 0.35], [4.25, 5.85, 5.77], [3.33, 6.89, 3.24], [4.26, 5.16, 1.45]], "Si": [[3.24, 9.24, 5.69], [8.56, 2.5, 7.25], [5.16, 4.59, 0.08], [4.27, 6.88, 1.76], [8.23, 1.39, 9.24], [0.05, 5.02, 0.48], [8.85, 7.32, 1.06], [3.22, 3.33, 8.46], [1.73, 1.15, 9.0], [0.98, 2.9, 0.68], [7.7, 3.86, 0.25], [2.63, 9.4, 0.96], [3.89, 6.19, 7.37], [3.81, 7.08, 4.83], [1.87, 6.87, 2.22], [1.21, 9.61, 2.92], [3.17, 3.86, 1.87]]}}, "density": {"method": "It's an input.", "g_per_cm3": 2.71}, "pressure": {"method": "The static pressure at that density, in r²SCAN+rVV10 by our DFT code.", "known_error": "It was within 1.5 GPa of VASP's in 19 films. It depends on the quench, and isn't a prediction of a deposited film's stress.", "gpa": 2.5}, "thermal_conductivity": {"method": "Calculated by the harmonic theory of Allen and Feldman, in r²SCAN+rVV10 without spin, by our plane-wave PAW DFT code. That relaxed the cell's atoms again at its volume, to 0.003 eV/Å, and found its force constants by perturbation theory, at 500 eV and the k-point (¼, ¼, ¼). They were interpolated to 4×4×4 wavevectors. The long-ranged forces of the Born charges are left out in this cell, where the filled and empty levels at that k-point, which may be a defect's, lie within 0.5 eV, and the levels there are smeared by 0.05 eV. A mode's diffusivity sums its couplings to the others by the heat flux, and we gave that sum's delta function a Gaussian's standard deviation of 2.4 meV, which is four spacings of the lower half of the modes. The modes have Bose–Einstein statistics, and the structure is frozen at every temperature. Anharmonicity, the long free paths of sound waves, any electrons' heat and a film's interfaces are left out.", "known_error": "It failed its check, and can read far too low. For 17 films of silicon nitride, silicon and carbon at room temperature, it gave a median 0.7 of the measured value, and 0.4 to 1.0 for eight in ten. It told them apart no better than one constant does. Hydrogenated silicon came out at a third of the measured value, and a bulk diamond-like carbon at under a tenth. Three carbon films read 0.8 to 1.5 at room temperature, and 0.4 to 0.9 at 100 K.", "cautions": ["Some of these results are doubtful; see the notes after them."], "at_300_k_w_per_m_k": 1.35, "along_x_y_and_z_at_300_k_w_per_m_k": [0.98, 1.36, 1.69], "by_temperature_w_per_m_k": {"100 K": 0.409, "150 K": 0.696, "200 K": 0.954, "250 K": 1.17, "300 K": 1.35, "400 K": 1.6, "500 K": 1.76, "600 K": 1.86}, "notes_on_the_results": {"cautions": ["In this cell, halving or doubling the Gaussian changes the value at 100 K by 23%."]}}, "notes_on_the_results": {"caution": ["Some or all of this glass's cells have partly unmixed, into domains about as wide as a cell. So the values can depend on the cell's size, and needn't be a uniform glass's."], "remarks": ["2 of the 6 melts ended with crystallites or stacked layers, and are left out."]}, "run_times": ["r²SCAN+rVV10 relaxation, perturbation theory and Allen–Feldman sums in our DFT code (100 atoms): 402 s on 16 vCPUs (AMD EPYC)."]}